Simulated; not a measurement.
{"formula": "Zr3Ti2Ga3", "space_group": "P6_3/mcm", "property": "vacancy", "of": {"defect": "Ga vacancy", "charge": 0}, "method": {"name": "r²SCAN supercell, relaxed in a fixed cell", "program": "dft", "known_error": "In 25 pure metals the vacancy's energy was 0.3 eV from the measured one on average and up to 1.1 eV off; no alloy or metallic compound was checked, and of magnetic compounds only two oxides, whose O vacancies were 0.3 and 0.9 eV too high."}, "notes": ["It is in a ferromagnetic supercell of 48 atoms that repeats every 9.6 Å.", "In the compound the chemical potential of Ga is at most its element's, and wherever it is lower, the vacancy costs less by as much.", "The remaining notes are on the crystal's structure and ground state.", "r²SCAN can give a metal moments that are too large, or that the real one lacks, and can choose the wrong order."], "caution": "The crystal's structure or ground state is in some doubt; see the notes after the results.", "values": {"formation_energy_with_its_atom_put_in_its_element_eV": 3.28, "the_same_with_no_atom_moved_eV": 3.36, "element_as": "α-Ga (space group Cmce)", "change_of_net_moment_muB": 0.8}, "structure": {"cell": {"a": 7.928, "c": 5.491}, "sites": [["Zr", "6g", 0.2443, 0, 0.25], ["Ti", "4d", "1/3", "2/3", 0], ["Ga", "6g", 0.5999, 0, 0.25]], "relaxed_in": "r²SCAN", "starting_structure": "a measured one from the Crystallography Open Database"}, "ground_state": {"method": "r²SCAN", "program": "dft", "energy_above_hull_meV_per_atom": 0, "magnetic_order": "ferromagnetic", "kind_of_order_is_decided_in_this_method": false}, "notes_on_the_results": {"notes": ["Relaxing moves the nearest atoms: 5 Zr by between 0.21 Å inwards and 0.01 Å outwards; 4 Ti by 0.02 Å outwards; 2 Ga by 0.02 Å outwards.", "A learned potential (PET-OMat) gave DFT its first guess, and found no other low minimum by pushing the atoms around this vacancy.", "The remaining notes are on the crystal's structure and ground state.", "The magnetic order is undecided, since the lowest states are too close to rank with confidence."]}, "run_times": {"this_property": ["The learned potential PET-OMat, relaxations of a supercell with a vacancy (47 atoms, 1 defect position): 38 s on 16 vCPUs (AMD EPYC).", "r²SCAN relaxation in a fixed cell, 2 runs (3×3×3 k-mesh, spin-polarised, 4 steps): 91 s (48 atoms) and 2.5 min (47 atoms) on 16 vCPUs (AMD EPYC).", "r²SCAN single point, 3 runs (spin-polarised): from 27 s (16 atoms, 588 k-points) to 9.0 min (47 atoms, 196 k-points) on 16 vCPUs (AMD EPYC), summing to 12 min.", "r²SCAN single point (16 atoms, 81 k-points, spin-polarised): 29 s on 4 vCPUs (AMD EPYC).", "Together these used 4.5 vCPU-hours.", "Its runs, timed or not, include those on the perfect crystal, but not any shared ones behind its element's energy."]}}